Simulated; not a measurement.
{"formula": "Fe2Pd8Au", "space_group": "C2/m", "property": "Mössbauer parameters", "of": {"nucleus": "197Au"}, "method": {"name": "r²SCAN", "program": "dft", "known_error": "Those of linear gold(I) were 11 to 38% too small, and those of square-planar gold(III) up to 1.9 mm/s off, most of all where the measured one is near zero. These runs use the DFT code's usual PAW data, as the ground state did."}, "notes": ["The hyperfine field rests on the calculated magnetic order, leaves out its orbital and dipolar parts, which can be as large, and isn't given as a value. It has hardly been tested at this nucleus, and may be several times off.", "Spin–orbit coupling is left out, which can move the gradients at and beside Au. In our tests it moved some heavy elements' by next to nothing, and Bi's in Bi₂Se₃ by over half.", "The gradients are those of the magnetic state, whose order, uneven filling of the orbitals or slight distortion can give a site a gradient or an asymmetry that the structure's symmetry forbids.", "The remaining notes are on the crystal's structure and ground state.", "r²SCAN puts the magnetic metals Cr, Fe and Co too low in energy beside many of their compounds, so one that has been made can seem unstable, most of all where that element is among its competing phases.", "r²SCAN can give a metal moments that are too large, or that the real one lacks, and can choose the wrong order."], "structure": {"cell": {"a": 13.877, "b": 3.94, "c": 6.237, "beta": 107.1}, "sites": [["Fe", "4i", 0.276, 0, 0.3476], ["Pd", "4i", 0.1012, 0, 0.4657], ["Pd", "4i", 0.1823, 0, 0.9164], ["Pd", "4i", 0.3521, 0, 0.7901], ["Pd", "4i", 0.4532, 0, 0.2746], ["Au", "2a", 0, 0, 0]], "relaxed_in": "r²SCAN", "starting_structure": "a calculated one from the Alexandria database"}, "values": {"sites": {"Au": {"isomer_shift_mm_per_s": null, "quadrupole_splitting_mm_per_s": -0.42, "Vzz_1e21_V_per_m2": -3.77, "asymmetry": 0.56, "Vzz_axis": "at 21° to its shortest bond (to Pd)", "contact_hyperfine_field_T": null}}}, "ground_state": {"method": "r²SCAN", "program": "dft", "energy_above_hull_meV_per_atom": 7, "magnetic_order": "ferromagnetic"}, "notes_on_the_results": {"notes": ["The parameters are for atoms at rest. Velocities are for the γ ray of 77.3 keV. The splitting has the sign of eQVzz, for the ground level's tabulated quadrupole moment Q of +547 mb (Stone, IAEA, INDC(NDS)-0833, 2021).", "At Au the isomer shift comes out as +1.46 mm/s.", "At Au the calculation gives a contact hyperfine field of −28.5 T, counted as positive along the crystal's net spin moment.", "By Löwdin's projections in the DFT code, Au's d orbitals hold 9.71 electrons, and dxy + dx²−y² − (dxz + dyz)/2 − dz² is +0.02, with z along the axis of Vzz. These counts move charge from anions to cations, so they compare only between sites with like neighbours, and to about 0.03 electron. A positive imbalance makes Vzz more positive, but uneven p orbitals, which aren't counted, often outweigh it.", "The isomer shift is against a source in Pt, from the density at the nucleus by a straight line that is fitted to the measured shifts of 12 sites. It misses those by nearly a fifth of their range, so the shift isn't given as a value."]}, "run_times": {"this_property": ["r²SCAN single point with electric field gradients (11 atoms, 1,250 k-points, spin-polarised): 1.9 min on 16 vCPUs (Intel Xeon).", "r²SCAN single point with electric field gradients on a coarser k-mesh as a check (11 atoms, 600 k-points, spin-polarised): 80 s on 16 vCPUs (Intel Xeon).", "r²SCAN single point (11 atoms, 588 k-points, spin-polarised): 77 s on 16 vCPUs (AMD EPYC).", "Together these used 72 vCPU-minutes."]}}